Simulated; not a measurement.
{"series": "Responses to fields and strains: HfO2 with 2n Sc on cation sites and n anion vacancies, in a cell of 32 formula units, as a (111) film at +2% strain", "what_changes": "the number n", "about": "These values are gathered from the members' own records, and the series may have further members that aren't given here. A pair of members is compared in the methods that have both. The methods disagree on it if two put it in opposite orders, each by more than any stated margin, and it's otherwise too close to tell if one is within that margin. Signs are counted likewise. A percentage is null where the mean size is within the margin. Agreement between methods doesn't show that they're right.", "quantities": [{"quantity": "the polar phase's static permittivity normal to the film", "methods_and_checks": ["DFT, for one domain at 0 K, from structures that the learned potential PET-MAD proposed. Each functional has its own relaxations. Against measurements, the static permittivity of stress-free cells in r²SCAN+rVV10 had errors of −31 to +145% (8 values) in HfO2 and its alloys and −11 to +27% (6 values) in ZrO2 and its alloys."], "members": [{"member": "n = 0 (Hf32O64)", "r²SCAN+rVV10": 21.5, "r²SCAN": 22.3, "PBEsol": 22.9, "LDA": 21.6}, {"member": "n = 1 (Hf30Sc2O63)", "r²SCAN+rVV10": 21.7, "r²SCAN": 22.5, "PBEsol": 23.2, "LDA": 22.1}, {"member": "n = 2 (Hf28Sc4O62)", "r²SCAN+rVV10": 22.1, "r²SCAN": 22.7, "PBEsol": 23.3, "LDA": 22.6}], "agreement": {"margin": 0.2, "all methods": {"on_each_member's_sign": {"agree": 3, "disagree": 0}, "on_each_pair's_order": {"agree": 1, "disagree": 0, "too_close_to_tell": 2}}, "r²SCAN against r²SCAN+rVV10": {"on_each_member's_sign": {"agree": 3, "disagree": 0}, "on_each_pair's_order": {"agree": 1, "disagree": 0, "too_close_to_tell": 2}, "mean_difference": 0.733, "mean_absolute_difference_as_percent_of_the_mean_size": 3.4, "mean_absolute_difference_in_changes_between_members_as_percent_of_their_mean_size": 33.3}, "PBEsol against r²SCAN+rVV10": {"on_each_member's_sign": {"agree": 3, "disagree": 0}, "on_each_pair's_order": {"agree": 1, "disagree": 0, "too_close_to_tell": 2}, "mean_difference": 1.37, "mean_absolute_difference_as_percent_of_the_mean_size": 6.3, "mean_absolute_difference_in_changes_between_members_as_percent_of_their_mean_size": 50.0}, "LDA against r²SCAN+rVV10": {"on_each_member's_sign": {"agree": 3, "disagree": 0}, "on_each_pair's_order": {"agree": 2, "disagree": 0, "too_close_to_tell": 1}, "mean_difference": 0.333, "mean_absolute_difference_as_percent_of_the_mean_size": 1.5, "mean_absolute_difference_in_changes_between_members_as_percent_of_their_mean_size": 66.7}}}, {"quantity": "the polar phase's e33, in C/m²", "methods_and_checks": ["DFT, for one domain at 0 K, from structures that the learned potential PET-MAD proposed. Each functional has its own relaxations. Signs are for an axis along the polarisation, as counted from the fluorite structure. This quantity wasn't checked against measurements in HfO2 or ZrO2."], "members": [{"member": "n = 0 (Hf32O64)", "r²SCAN+rVV10": -1.41, "r²SCAN": -1.45, "PBEsol": -1.36, "LDA": -1.36}, {"member": "n = 1 (Hf30Sc2O63)", "r²SCAN+rVV10": -1.24, "r²SCAN": -1.35, "PBEsol": -1.21, "LDA": -1.17}, {"member": "n = 2 (Hf28Sc4O62)", "PBEsol": -0.46, "LDA": -0.38}]}, {"quantity": "the polar phase's d33 with its plane clamped, in pm/V", "methods_and_checks": ["DFT, for one domain at 0 K, from structures that the learned potential PET-MAD proposed. Each functional has its own relaxations. Signs are for an axis along the polarisation, as counted from the fluorite structure. This quantity wasn't checked against measurements in HfO2 or ZrO2."], "members": [{"member": "n = 0 (Hf32O64)", "r²SCAN+rVV10": -1.06, "r²SCAN": -1.33, "PBEsol": -0.92, "LDA": -0.6}, {"member": "n = 1 (Hf30Sc2O63)", "r²SCAN+rVV10": 0.06, "r²SCAN": -0.07, "PBEsol": 0.3, "LDA": 0.59}, {"member": "n = 2 (Hf28Sc4O62)", "r²SCAN": 0.19, "PBEsol": 0.52, "LDA": 1.12}]}, {"quantity": "the monoclinic phase's static permittivity normal to the film, with its long axis (when stress-free) at about 55° to the film's normal, its twofold axis at about 55° to the film's normal and the normal within its obtuse angle", "methods_and_checks": ["DFT, for one domain at 0 K, from structures that the learned potential PET-MAD proposed. Each functional has its own relaxations. Against measurements, the static permittivity of stress-free cells in r²SCAN+rVV10 had errors of −31 to +145% (8 values) in HfO2 and its alloys and −11 to +27% (6 values) in ZrO2 and its alloys."], "members": [{"member": "n = 0 (Hf32O64)", "r²SCAN+rVV10": 19.2, "r²SCAN": 19.6, "PBEsol": 20.1, "LDA": 19.2}, {"member": "n = 1 (Hf30Sc2O63)", "r²SCAN+rVV10": 18.7, "r²SCAN": 19.1, "PBEsol": 19.6, "LDA": 18.7}, {"member": "n = 2 (Hf28Sc4O62)", "r²SCAN+rVV10": 19.2, "r²SCAN": 19.6, "PBEsol": 20.1, "LDA": 19.1}], "agreement": {"margin": 0.2, "all methods": {"on_each_member's_sign": {"agree": 3, "disagree": 0}, "on_each_pair's_order": {"agree": 2, "disagree": 0, "too_close_to_tell": 1}}, "r²SCAN against r²SCAN+rVV10": {"on_each_member's_sign": {"agree": 3, "disagree": 0}, "on_each_pair's_order": {"agree": 2, "disagree": 0, "too_close_to_tell": 1}, "mean_difference": 0.4, "mean_absolute_difference_as_percent_of_the_mean_size": 2.1, "mean_absolute_difference_in_changes_between_members_as_percent_of_their_mean_size": 0.0}, "PBEsol against r²SCAN+rVV10": {"on_each_member's_sign": {"agree": 3, "disagree": 0}, "on_each_pair's_order": {"agree": 2, "disagree": 0, "too_close_to_tell": 1}, "mean_difference": 0.9, "mean_absolute_difference_as_percent_of_the_mean_size": 4.7, "mean_absolute_difference_in_changes_between_members_as_percent_of_their_mean_size": 0.0}, "LDA against r²SCAN+rVV10": {"on_each_member's_sign": {"agree": 3, "disagree": 0}, "on_each_pair's_order": {"agree": 2, "disagree": 0, "too_close_to_tell": 1}, "mean_difference": -0.0333, "mean_absolute_difference_as_percent_of_the_mean_size": 0.2, "mean_absolute_difference_in_changes_between_members_as_percent_of_their_mean_size": 20.0}}}, {"quantity": "the tetragonal phase's static permittivity normal to the film, with its fourfold axis at about 55° to the film's normal", "methods_and_checks": ["DFT, for one domain at 0 K, from structures that the learned potential PET-MAD proposed. Each functional has its own relaxations. Against measurements, the static permittivity of stress-free cells in r²SCAN+rVV10 had errors of −31 to +145% (8 values) in HfO2 and its alloys and −11 to +27% (6 values) in ZrO2 and its alloys."], "members": [{"member": "n = 1 (Hf30Sc2O63)", "note": "In every method the tetragonal cell has distorted with the cell's own period, and only 30 to 46% of the Hf and Zr that could have eight bonds keep them. That can halve its permittivity.", "r²SCAN+rVV10": 24.6, "r²SCAN": 25.2, "PBEsol": 26.0, "LDA": 27.5}, {"member": "n = 2 (Hf28Sc4O62)", "note": "In every method the tetragonal cell has distorted with the cell's own period, and only 24% of the Hf and Zr that could have eight bonds keep them. That can halve its permittivity.", "r²SCAN+rVV10": 22.3, "r²SCAN": 23.0, "PBEsol": 23.7, "LDA": 22.4}], "agreement": {"margin": 0.2, "all methods": {"on_each_member's_sign": {"agree": 2, "disagree": 0}, "on_each_pair's_order": {"agree": 1, "disagree": 0}}, "r²SCAN against r²SCAN+rVV10": {"on_each_member's_sign": {"agree": 2, "disagree": 0}, "on_each_pair's_order": {"agree": 1, "disagree": 0}, "mean_difference": 0.65, "mean_absolute_difference_as_percent_of_the_mean_size": 2.8, "mean_absolute_difference_in_changes_between_members_as_percent_of_their_mean_size": 4.3}, "PBEsol against r²SCAN+rVV10": {"on_each_member's_sign": {"agree": 2, "disagree": 0}, "on_each_pair's_order": {"agree": 1, "disagree": 0}, "mean_difference": 1.4, "mean_absolute_difference_as_percent_of_the_mean_size": 6.0, "mean_absolute_difference_in_changes_between_members_as_percent_of_their_mean_size": 0.0}, "LDA against r²SCAN+rVV10": {"on_each_member's_sign": {"agree": 2, "disagree": 0}, "on_each_pair's_order": {"agree": 1, "disagree": 0}, "mean_difference": 1.5, "mean_absolute_difference_as_percent_of_the_mean_size": 6.4, "mean_absolute_difference_in_changes_between_members_as_percent_of_their_mean_size": 121.7}}}]}